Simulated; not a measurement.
{"formula": "Ag2HgTeBr2", "space_group": "Cmc2_1", "property": "electric field gradients and quadrupole couplings", "method": {"name": "r²SCAN+rVV10", "program": "dft", "known_error": "These runs use's own PAW data, which differ from the ground state's."}, "notes": ["The gradients are for atoms at rest. Vzz is the tensor's principal value of largest size. A coupling is the size of eQVzz/h, for the isotope's tabulated quadrupole moment Q (Stone, IAEA, INDC(NDS)-0833, 2021).", "Spin–orbit coupling is left out, which can move the gradients at and beside Hg and Te. In our tests it moved some heavy elements' by next to nothing, and Bi's in Bi₂Se₃ by over half.", "We haven't compared a gradient at Hg with measurement, so the known error doesn't cover it.", "The remaining notes are on the crystal's structure and ground state.", "r²SCAN+rVV10 puts Cu's and Ag's filled d levels too high, so such a compound's gap is typically 1 to 2 eV too narrow, and can close."], "caution": "Some of these results are doubtful; see the notes after them.", "structure": {"cell": {"a": 15.394, "b": 6.6, "c": 6.597}, "sites": [["Ag", "8b", 0.1685, 0.0978, 0], ["Hg", "4a", 0, 0.4848, 0.3989], ["Te", "4a", 0, 0.1809, 0.1306], ["Br", "8b", 0.1723, 0.2987, 0.6301]], "relaxed_in": "r²SCAN+rVV10", "starting_structure": "a calculated one, made by putting other elements into a structure from the Materials Project or the Crystallography Open Database and relaxing it with the learned potential PET-OMat"}, "values": {"sites": {"Ag": {"Vzz_1e21_V_per_m2": 7.25, "asymmetry": 0.17}, "Hg": {"Vzz_1e21_V_per_m2": -55.5, "asymmetry": 0.14, "Vzz_axis": "towards a neighbouring Te", "isotope": "201Hg", "quadrupole_coupling_size_MHz": 519, "highest_NQR_line_MHz": 260}, "Te": {"Vzz_1e21_V_per_m2": -37.0, "asymmetry": 0.28}, "Br": {"Vzz_1e21_V_per_m2": 6.52, "asymmetry": 0.8, "isotope": "79Br", "quadrupole_coupling_size_MHz": 48.7, "highest_NQR_line_MHz": 26.8}}}, "ground_state": {"method": "r²SCAN+rVV10", "program": "dft", "energy_above_hull_meV_per_atom": 33, "magnetic_order": "none"}, "notes_on_the_results": {"notes": ["Among the atoms of Hg, Vzz lies along 2 different directions.", "Where the asymmetry is near 1, Vzz's sign and axis say little.", "The remaining notes are on the crystal's structure and ground state.", "The crystal's relaxation moved far from the starting structure."]}, "run_times": {"this_property": ["r²SCAN+rVV10 single point with electric field gradients (12 atoms, 120 k-points): 66 s on 4 vCPUs (Intel Xeon)."]}}